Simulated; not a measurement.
{"formula": "MgIn", "space_group": "Cm", "property": "relaxed structure and formation energy", "method": {"name": "r²SCAN", "program": "dft", "known_error": "On alloys and other crystals with few anions or none in our tests, it missed measured formation enthalpies by 0.05 eV per atom and volumes by 1.5% on average. Its competing phases and elements may have used any of our builds. Put on one zero, their energies agreed within 0.13 meV per atom in nine of ten, but about one magnetic run in fifty ended in another state."}, "notes": ["A learned potential took the relaxation's first steps, and DFT finished it. No distortion of lower symmetry was looked for, except any that an order of spins or orbitals brings, so the crystal may be unstable against one.", "The hull is built from a list of measured and predicted phases of these elements, in the same method. Most of those were relaxed by a learned potential and then loosely by DFT, which in a few left the potential's cell as it was.", "The states at the Fermi level are averaged over about 0.1 eV.", "A label such as Mg1 counts that element's sites, in the structure's order.", "The formation energy is relative to hcp Mg and tetragonal In."], "structure": {"cell": {"a": 11.238, "b": 3.361, "c": 7.839, "beta": 108.39}, "sites": [["Mg", "2a", 0, 0, 0], ["Mg", "2a", 0.0576, 0, 0.6065], ["Mg", "2a", 0.367, 0, 0.2668], ["In", "2a", 0.3422, 0, 0.6595], ["In", "2a", 0.6477, 0, 0.3317], ["In", "2a", 0.7186, 0, 0.936]], "relaxed_in": "r²SCAN", "before_relaxation": {"source": "a calculated one from the Alexandria database", "space_group": "Cm", "cell": {"a": 11.465, "b": 3.47, "c": 7.698, "beta": 109.71}, "sites": [["Mg", "2a", 0, 0, 0], ["Mg", "2a", 0.0585, 0, 0.6001], ["Mg", "2a", 0.3714, 0, 0.2631], ["In", "2a", 0.3472, 0, 0.6595], ["In", "2a", 0.6528, 0, 0.3299], ["In", "2a", 0.7174, 0, 0.9335]]}}, "values": {"formation_energy_eV_per_atom": -0.086, "energy_above_hull_meV_per_atom": 49, "cohesive_energy_eV_per_atom": 2.14, "band_gap_eV": 0.0, "states_at_fermi_level_per_eV_per_atom": 0.4, "unenhanced_sommerfeld_coefficient_mJ_per_K2_per_mol_of_atoms": 0.94, "density_g_per_cm3": 4.93, "volume_Å3_per_atom": 23.41, "magnetic_order": "none", "dimensions_of_bonding": 3, "is_polar": true, "nearest_neighbours_Å": {"Mg–In": 3.03}, "neighbours": {"Mg1": "7 In at 3.04 to 3.18 Å and 5 Mg (1 at 3.35, 2 at 3.36 and 2 at 3.38 Å) [anticuboctahedron]", "Mg2": "7 In at 3.08 to 3.14 Å and 5 Mg (2 at 3.30, 1 at 3.35 and 2 at 3.36 Å) [anticuboctahedron]", "Mg3": "6 In at 3.03 to 3.18 Å and 6 Mg (2 at 3.30, 2 at 3.36 and 2 at 3.38 Å) [anticuboctahedron]", "In1": "6 Mg (2 at 3.08, 1 at 3.09 and 3 at 3.18 Å) and 6 In (2 at 3.27, 2 at 3.36 and 2 at 3.37 Å) [anticuboctahedron]", "In2": "7 Mg at 3.03 to 3.15 Å and 5 In (2 at 3.27, 2 at 3.36 and 1 at 3.44 Å) [anticuboctahedron]", "In3": "7 Mg at 3.04 to 3.14 Å and 5 In (2 at 3.36, 2 at 3.37 and 1 at 3.44 Å) [anticuboctahedron]"}, "lowest_mixture_of_other_formulas": [{"formula": "Mg11In13", "space_group": "Cmmm", "share_of_atoms": 0.8, "formation_energy_eV_per_atom": -0.126, "structure_is_by_analogy": true}, {"formula": "Mg2In", "space_group": "P-62m", "share_of_atoms": 0.2, "formation_energy_eV_per_atom": -0.13, "structure_is_from": "the Materials Project"}], "energy_above_that_mixture_meV_per_atom": 40}, "measured": ["Measured on MgIn (P4/mmm): volume 23.03 Å³/atom (diffraction)."], "notes_on_the_results": {"notes": ["The crystal lies 49 meV per atom above another structure of this formula, a measured one (COD 1538230) in space group P4/mmm. That structure has a formation energy of −0.136 eV per atom and 22.7 Å³ per atom, and is listed with 2 atoms in its primitive cell. On its own mesh of k-points, that structure's gap is zero in r²SCAN.", "No moments survive from a start with parallel spins."]}, "run_times": {"relaxation_and_ground_state": ["The learned potential PET-MAD, first guess at the structure, which DFT may not use (6 atoms): 10 s on 4 vCPUs (AMD EPYC).", "r²SCAN single point, 4 runs (6 atoms): from 18 s (288 k-points, light settings) to 40 s (288 k-points, spin-polarised, light settings) on 4 vCPUs (Intel Xeon), summing to 2.0 min.", "r²SCAN relaxation, 2 runs (6 atoms, 6 steps): 11 s (288 k-points) and 19 s (675 k-points) on 16 vCPUs (Intel Xeon).", "r²SCAN single point with band energies (6 atoms, 400 k-points, bands at 447 k-points): 16 s on 16 vCPUs (Intel Xeon).", "Together these used 21 vCPU-minutes."]}}